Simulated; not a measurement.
{"formula": "K3Pu3SnS8", "space_group": "R-3m", "property": "Mössbauer parameters", "of": {"nucleus": "119Sn"}, "method": {"name": "r²SCAN+rVV10", "program": "dft", "known_error": "In our tests its isomer shifts missed 27 measured ones by 0.12 mm/s on average, and its splittings were typically a quarter off, and too large for tin(II)."}, "notes": ["The parameters are for atoms at rest. Velocities are for the γ ray of 23.87 keV. The splitting has the sign of eQVzz, for the excited level's tabulated quadrupole moment Q of −132 mb (Stone, IAEA, INDC(NDS)-0833, 2021).", "The hyperfine field rests on the calculated magnetic order, leaves out its orbital and dipolar parts, and isn't given as a value. At Sb in Pd₂MnSb it was 15% too large (Phys. Rev. C 13, OSTI 7362589).", "The isomer shift is against CaSnO₃ or SnO₂, from the density at the nucleus by a straight line that is fitted to the measured shifts of 27 sites. How well it ranks similar crystals hasn't been tested.", "Spin–orbit coupling is left out, which can move the gradients at and beside Pu and Sn. In our tests it moved some heavy elements' by next to nothing, and Bi's in Bi₂Se₃ by over half.", "The gradients are those of the magnetic state, whose order, uneven filling of the orbitals or slight distortion can give a site a gradient or an asymmetry that the structure's symmetry forbids.", "The remaining notes are on the crystal's structure and ground state.", "A partly filled 5f shell has several states in r²SCAN, and a calculation can end in one that is up to 0.1 eV per atom above the lowest, with another gap and another ranking of the magnetic orders.", "r²SCAN puts the filled 5f levels of plutonium too high and the empty ones too low, which can close a gap, and then makes its magnetic order unreliable.", "r²SCAN+rVV10 can give a metal moments that are too large, or that the real one lacks, and can choose the wrong order."], "caution": "The crystal's structure or ground state is in some doubt; see the notes after the results.", "values": {"sites": {"Sn": {"isomer_shift_mm_per_s": 1.7, "quadrupole_splitting_mm_per_s": 0.08, "Vzz_1e21_V_per_m2": -0.92, "asymmetry": 0, "Vzz_axis": "along c", "contact_hyperfine_field_T": null}}}, "structure": {"cell": {"a": 8.094, "c": 21.984}, "sites": [["K", "9d", 0.5, 0, 0.5], ["Pu", "9e", 0.5, 0, 0], ["Sn", "3a", 0, 0, 0], ["S", "6c", 0, 0, 0.2646], ["S", "18h", 0.1745, 0.8255, 0.6016]], "relaxed_in": "r²SCAN+rVV10", "starting_structure": "a calculated one from the Alexandria database"}, "ground_state": {"method": "r²SCAN+rVV10", "program": "dft", "energy_above_hull_meV_per_atom": 28, "magnetic_order": "ferromagnetic", "kind_of_order_is_decided_in_this_method": false}, "notes_on_the_results": {"notes": ["At Sn the calculation gives a contact hyperfine field of +77.3 T, counted as positive along the crystal's net spin moment.", "By Löwdin's projections, Sn's valence shell holds 1.31 s and 1.87 p electrons, of which the p orbital along the axis of Vzz holds 0.65 electrons, and the two across it 0.61 each on average. These counts move charge from anions to cations, so they compare only between sites with like neighbours, and to about 0.03 electron. In our tests an imbalance of under 0.2 electron followed the gradient poorly. In a few test crystals an s electron was worth about +3.6 mm/s of shift, and a p electron −0.4.", "The remaining notes are on the crystal's structure and ground state.", "The ground state's moments on plutonium are the spins alone, without the orbital moments that spin–orbit coupling brings. The real moments on plutonium, and their order, may be quite different, or they may vanish.", "The magnetic order is undecided, since the lowest states are too close to rank with confidence."]}, "run_times": {"this_property": ["r²SCAN+rVV10 single point with electric field gradients, 2 runs (15 atoms, spin-polarised): 70 s (6×6×6 k-mesh) and 75 s (448 k-points) on 16 vCPUs (Intel Xeon).", "r²SCAN+rVV10 single point (15 atoms, 6×6×6 k-mesh, spin-polarised): 68 s on 16 vCPUs (Intel Xeon).", "Together these used 57 vCPU-minutes."]}}